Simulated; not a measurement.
{"formula": "HgMnI3", "space_group": "P-1", "property": "magnetic ground state among collinear orders", "method": {"name": "r²SCAN+U+rVV10 (U = 1.7 eV on Mn)", "program": "dft", "known_error": "On oxides and halides with a U in our tests, it told rightly whether a magnet has a net moment or is an antiferromagnet in 158 of 184, missed measured ordered moments by 0.3 μB on average, and gave an order to 10 of 11 that really have none. Its competing phases and elements may have used any of our builds. Put on one zero, their energies agreed within 0.13 meV per atom in nine of ten, but about one magnetic run in fifty ended in another state."}, "notes": ["The moments are spins alone, and a site's is that within a sphere whose radius is about 0.4 of its atom's shortest bond.", "The values with spin–orbit coupling rest on a further run, with no atom moved and the spins started along c. All the others leave it out.", "In our tests on five chlorides and bromides, the gap in r²SCAN with a U was up to 1.5 eV too narrow."], "caution": "Some of these results are doubtful; see the notes after them.", "structure": {"cell": {"a": 6.686, "b": 7.861, "c": 7.945, "alpha": 92.08, "beta": 90.79, "gamma": 114.28}, "sites": [["Hg", "2i", 0.1345, 0.4961, 0.1193], ["Mn", "2i", 0.3608, 0.0325, 0.8175], ["I", "2i", 0.1074, 0.7593, 0.6003], ["I", "2i", 0.2468, 0.0023, 0.1498], ["I", "2i", 0.4414, 0.3884, 0.7349]], "relaxed_in": "r²SCAN+U+rVV10 (U = 1.7 eV on Mn)", "starting_structure": "a calculated one from the Alexandria database"}, "values": {"magnetic_order": "antiferromagnetic", "kind_of_order_is_decided_in_this_method": true, "net_moment_μB_per_formula_unit": 0.0, "site_moments_μB": {"Mn": [4.48, -4.48]}, "with_spin_orbit": {"sizes_of_spin_moments_μB": {"Mn": 4.48}}, "without_it_on_the_same_k_points": {"sizes_of_spin_moments_μB": {"Mn": 4.48}}, "list_of_orders": [{"order": "the ground state's order (spins opposed in all of the Mn–Mn pairs at 3.70 Å, half at 5.47 Å, all at 6.64 Å and all at 7.31 Å)", "energy_meV_per_magnetic_atom": -18.2}, {"order": "spins opposed in all of the Mn–Mn pairs at 3.70 Å, none at 5.47 Å, all at 6.64 Å and all at 7.31 Å", "energy_meV_per_magnetic_atom": -18.0}, {"order": "spins opposed in all of the Mn–Mn pairs at 3.70 Å, none at 5.47 Å, all at 6.64 Å and none at 7.31 Å", "energy_meV_per_magnetic_atom": -17.7}, {"order": "spins opposed in all of the Mn–Mn pairs at 3.70 Å, half at 5.47 Å, all at 6.64 Å and none at 7.31 Å", "energy_meV_per_magnetic_atom": -17.7}, {"order": "parallel spins", "energy_meV_per_magnetic_atom": 0}]}, "ground_state": {"method": "r²SCAN+U+rVV10", "program": "dft", "energy_above_hull_meV_per_atom": 65}, "notes_on_the_results": {"notes": ["By their coarse meshes of k-points, the list's energies can be several meV off.", "The crystal's relaxation moved far from the starting structure.", "The crystal's relaxation began in space group P1 with 10 atoms in the primitive cell, and ended within 0.03 Å of the higher symmetry of space group P-1.", "Spins are opposed in all of the Mn–Mn pairs at 3.59 Å. The spins form alternating (102) layers, 3.3 Å apart.", "This is the lowest state found from 21 collinear starts. The list's distances and energies, per Mn, are from rougher runs with fewer k-points, on the structure relaxed from parallel spins. With the two compared states relaxed and with the full k-points, this state lies 20 meV per Mn below parallel spins. The list leaves out further states, from −17.0 up."]}}